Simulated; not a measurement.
{"formula": "BaMgPdSn2", "space_group": "P4/nmm", "property": "Bader charges", "method": {"name": "r²SCAN, with Bader's analysis of the density", "program": "our DFT code", "known_error": "In our tests on over 100 crystals, our DFT code's and VASP's mean charges of an element differed by 0.01 e in the median, and by about 0.3 e at most, in perchlorates, where our DFT code's match a calculation with all the electrons."}, "notes": ["Sites are numbered by element in the order of the structure's list, and are given only where an element's atoms differ by 0.05 e or more.", "A Bader charge is not an oxidation state: in a salt it's usually smaller, and in an alloy it also counts how the atoms share the space.", "Our own script averages the atoms' charges, and gives any maximum of the density on a bond between two like atoms of a non-metal or metalloid to those atoms.", "Electrons between the atoms, as in an electride, count as an atom's unless the density has a maximum there.", "The values leave out spin–orbit coupling."], "values": {"mean_charges_e": {"Ba": 1.25, "Mg": 1.4, "Pd": -0.88, "Sn": -0.88}, "charges_of_unlike_sites_e": {"Sn1": 0.18, "Sn2": -1.95}, "mean_basin_volumes_Å3": {"Ba": 27.7, "Mg": 9.0, "Pd": 24.5, "Sn": 36.1}}, "structure": {"origin_choice": 2, "cell": {"a": 4.781, "c": 11.684}, "sites": [["Ba", "2c", 0.25, 0.25, 0.2625], ["Mg", "2a", 0.75, 0.25, 0], ["Pd", "2c", 0.25, 0.25, 0.615], ["Sn", "2b", 0.75, 0.25, 0.5], ["Sn", "2c", 0.25, 0.25, 0.8488]], "relaxed_in": "r²SCAN", "starting_structure": "a calculated one from the Open Quantum Materials Database"}, "ground_state": {"method": "r²SCAN", "program": "our DFT code", "energy_above_hull_meV_per_atom": 25, "magnetic_order": "none"}, "run_times": {"this_property": ["Our DFT code, r²SCAN single point with Bader charges (10 atoms, 384 k-points): 33 s on 4 vCPUs (AMD EPYC)."]}}